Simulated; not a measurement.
{"formula": "Ti8InSb2", "space_group": "C2/m", "property": "relaxed structure and formation energy", "method": {"name": "r²SCAN", "program": "dft", "known_error": "On alloys and other crystals with few anions or none in our tests, it missed measured formation enthalpies by 0.05 eV per atom and volumes by 1.5% on average. Its competing phases and elements may have used any of our builds. Put on one zero, their energies agreed within 0.13 meV per atom in nine of ten, but about one magnetic run in fifty ended in another state."}, "notes": ["A learned potential took the relaxation's first steps, and DFT finished it. No distortion of lower symmetry was looked for, except any that an order of spins or orbitals brings, so the crystal may be unstable against one.", "The values with spin–orbit coupling rest on a further run, with no atom moved and the spins started along c. All the others leave it out.", "The hull is built from a list of measured and predicted phases of these elements, in the same method. Most of those were relaxed by a learned potential and then loosely by DFT, which in a few left the potential's cell as it was.", "In our tests the cohesive energies of 22 transition metals missed by 0.4 eV per atom on average, and a compound carries its elements' errors in proportion.", "The states at the Fermi level are averaged over about 0.1 eV.", "A label such as Ti1 counts that element's sites, in the structure's order.", "The formation energy is relative to ω-Ti (lower in r²SCAN than its usual form), tetragonal In and rhombohedral Sb.", "Our list of phases has no other structure of this formula, so none was compared.", "r²SCAN can give a metal moments that are too large, or that the real one lacks, and can choose the wrong order."], "caution": "Some of these results are doubtful; see the notes after them.", "values": {"formation_energy_eV_per_atom": -0.33, "energy_above_hull_meV_per_atom": 54, "cohesive_energy_eV_per_atom": 4.42, "band_gap_eV": 0.0, "states_at_fermi_level_per_eV_per_atom": 0.56, "unenhanced_sommerfeld_coefficient_mJ_per_K2_per_mol_of_atoms": 1.31, "density_g_per_cm3": 6.01, "volume_Å3_per_atom": 18.62, "magnetic_order": "antiferromagnetic", "kind_of_order_is_decided_in_this_method": true, "net_moment_μB_per_formula_unit": 0.0, "formation_energy_with_spin_orbit_eV_per_atom": -0.331, "band_gap_with_spin_orbit_eV": 0.0, "states_at_fermi_level_with_spin_orbit_per_eV_per_atom": 0.56, "dimensions_of_bonding": 3, "is_polar": false, "nearest_neighbours_Å": {"Ti–Ti": 2.75, "Ti–Sb": 2.82, "Ti–In": 2.91}, "neighbours": {"Ti1": "8 Ti at 2.75 to 3.16 Å, 2 Sb at 2.82 Å and 1 In at 3.02 Å", "Ti2": "8 Ti at 2.82 to 3.33 Å, 3 Sb (2 at 2.83 and 1 at 2.85 Å) and 1 In at 3.05 Å [cuboctahedron]", "Ti3": "3 Sb (2 at 2.90 and 1 at 2.99 Å), 7 Ti at 2.98 to 3.33 Å and 2 In at 3.00 Å [distorted cuboctahedron]", "Ti4": "9 Ti at 2.75 to 3.22 Å, 1 Sb at 2.87 Å and 2 In at 2.91 Å [cuboctahedron]", "In": "12 Ti at 2.91 to 3.05 Å [cuboctahedron]", "Sb": "9 Ti at 2.82 to 2.99 Å"}, "shortest_distances_of_other_pairs_Å": {"Sb–Sb": 3.66, "In–In": 3.84}, "lowest_mixture_of_other_formulas": [{"formula": "Ti3Sb", "space_group": "Pm-3n", "share_of_atoms": 0.727, "formation_energy_eV_per_atom": -0.444, "structure_is_from": "the Materials Project"}, {"formula": "Ti2In", "space_group": "I4/mmm", "share_of_atoms": 0.273, "formation_energy_eV_per_atom": -0.227, "structure_is_from": "OQMD"}], "energy_above_that_mixture_meV_per_atom": 54}, "structure": {"cell": {"a": 15.994, "b": 3.843, "c": 7.138, "beta": 110.97}, "sites": [["Ti", "4i", 0.0804, 0, 0.4523], ["Ti", "4i", 0.1762, 0, 0.9245], ["Ti", "4i", 0.3532, 0, 0.7825], ["Ti", "4i", 0.4572, 0, 0.2587], ["In", "2a", 0, 0, 0], ["Sb", "4i", 0.2924, 0, 0.3342]], "relaxed_in": "r²SCAN", "before_relaxation": {"source": "a calculated one from the Alexandria database", "space_group": "C2/m", "cell": {"a": 14.786, "b": 4.206, "c": 7.047, "beta": 113.04}, "sites": [["Ti", "4i", 0.0843, 0, 0.4488], ["Ti", "4i", 0.1796, 0, 0.9091], ["Ti", "4i", 0.3532, 0, 0.7915], ["Ti", "4i", 0.4588, 0, 0.2472], ["In", "2a", 0, 0, 0], ["Sb", "4i", 0.2898, 0, 0.3429]]}}, "notes_on_the_results": {"notes": ["In its magnetic order, a distortion shifts atoms by up to 0.01 Å, which is averaged out in the structure that is given."]}, "run_times": {"relaxation_and_ground_state": ["The learned potential PET-MAD, first guess at the structure, which DFT may not use (11 atoms): 18 s on 4 vCPUs (AMD EPYC).", "r²SCAN single point (11 atoms, 48 k-points, spin-polarised): 8.8 min on 4 vCPUs (Intel Xeon).", "r²SCAN single point (11 atoms, 240 k-points, spin-polarised, light settings): 2.7 min on 16 vCPUs (AMD EPYC).", "r²SCAN relaxation, 3 runs (spin-polarised): from 48 s (11 atoms, 200 k-points, 6 steps) to 1.9 min (22 atoms, 120 k-points, 5 steps) on 16 vCPUs, summing to 3.7 min.", "r²SCAN single point (11 atoms, 240 k-points, light settings): 14 s on 4 vCPUs (Intel Xeon).", "r²SCAN single point, 36 runs (spin-polarised): from 9 s (11 atoms, 240 k-points, light settings) to 1.7 min (22 atoms, 120 k-points, light settings) on 16 vCPUs, summing to 19 min.", "r²SCAN single point with band energies (22 atoms, 240 k-points, bands at 322 k-points, spin-polarised): 6.7 min on 16 vCPUs (Intel Xeon).", "r²SCAN single point with density of states (22 atoms, 4×4×4 k-mesh, 8×8×8 k-mesh for the density of states, spin-polarised): 57 s on 16 vCPUs (AMD EPYC).", "r²SCAN+SOC single point with density of states (22 atoms, 4×4×4 k-mesh, 8×8×8 k-mesh for the density of states): 5.8 min on 16 vCPUs (AMD EPYC).", "Together these used 11 vCPU-hours."]}}